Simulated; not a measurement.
{"formula": "BaGaSnH", "space_group": "P3m1", "property": "Seebeck coefficient against doping and temperature", "of": {"carriers": "holes"}, "method": {"name": "Boltzmann equation at a constant relaxation time, on r²SCAN's bands with spin–orbit coupling", "program": "The DFT code and BoltzTraP2 26.3.1", "known_error": "In our tests on 18 doped crystals with gaps under 1 eV in r²SCAN, it missed 76 measured coefficients by 24 μV/K in the median, and nine in ten by under 100."}, "notes": ["BoltzTraP2 interpolated the bands from 236 k-points that symmetry leaves distinct, and misses further points near the edges by about 5 meV.", "Each mass is that of one parabolic band with as many holes and the same conductivity or Seebeck coefficient. Those are of the holes alone, and count the undoped crystal's own among them.", "The values without an axis are for grains of all orientations side by side.", "While one sign of carrier conducts, the coefficient depends on how the relaxation time changes with energy, and not on its length. The second set of values has scattering in proportion to the density of states, which in doped crystals missed measurements by more, nearly always falling short, and sometimes had the wrong sign.", "Doping only moves the Fermi level in the static crystal's bands, which is crude at 10²¹ per cm³. Phonon drag and polarons are left out, and whether the crystal can be so doped or so heated isn't calculated.", "The remaining notes are on the crystal's structure and ground state.", "With spin–orbit coupling a gap in r²SCAN is usually too narrow, so it needn't be nearer the real one than the gap without."], "caution": "Some of these results are doubtful; see the notes after them.", "structure": {"cell": {"a": 4.561, "c": 5.387}, "sites": [["Ba", "1a", 0, 0, 0], ["Ga", "1b", "1/3", "2/3", 0.4172], ["Sn", "1c", "2/3", "1/3", 0.5419], ["H", "1b", "1/3", "2/3", 0.0985]], "relaxed_in": "r²SCAN", "starting_structure": "a calculated one from the Materials Project"}, "values": {"net_doping_per_cm3": [1e+18, 1e+19, 1e+20, 1e+21], "seebeck_coefficient_microvolt_per_K": {"300 K": [243, 112, 62, null], "600 K": [379, 222, 115, null], "900 K": [39, 291, 168, 94]}, "seebeck_coefficient_with_scattering_by_density_of_states_microvolt_per_K": {"300 K": [153, 21, 13, null], "600 K": [239, 97, 20, null], "900 K": [-93, 134, 41, -22]}, "seebeck_coefficient_by_axis_microvolt_per_K": {"a": {"300 K": [242, 110, 61, null], "600 K": [376, 220, 114, null], "900 K": [40, 289, 166, 89]}, "c": {"300 K": [284, 144, 64, null], "600 K": [420, 255, 124, null], "900 K": [21, 323, 192, 139]}}, "conductivity_over_relaxation_time_1e18_per_ohm_m_s": {"300 K": [0.22, 1.5, 8.6, null], "600 K": [0.14, 1.2, 8.1, null], "900 K": [0.28, 0.94, 7.1, 40]}, "conductivity_over_relaxation_time_by_axis_1e18_per_ohm_m_s": {"a": {"300 K": [0.32, 2.1, 12, null], "600 K": [0.2, 1.6, 11, null], "900 K": [0.38, 1.3, 9.8, 53]}, "c": {"300 K": [0.029, 0.26, 2.1, null], "600 K": [0.024, 0.23, 1.9, null], "900 K": [0.059, 0.21, 1.8, 13]}}, "undoped_seebeck_coefficient_microvolt_per_K": {"300 K": -304, "600 K": -188, "900 K": -146}, "undoped_seebeck_coefficient_with_scattering_by_density_of_states_microvolt_per_K": {"300 K": -551, "600 K": -297, "900 K": -178}, "undoped_seebeck_coefficient_by_axis_microvolt_per_K": {"a": {"300 K": -303, "600 K": -189, "900 K": -142}, "c": {"300 K": -326, "600 K": -181, "900 K": -188}}, "undoped_conductivity_over_relaxation_time_1e18_per_ohm_m_s": {"300 K": 0.00019, "600 K": 0.032, "900 K": 0.28}, "undoped_conductivity_over_relaxation_time_by_axis_1e18_per_ohm_m_s": {"a": {"300 K": 0.00027, "600 K": 0.045, "900 K": 0.39}, "c": {"300 K": 2.4e-05, "600 K": 0.0052, "900 K": 0.06}}, "undoped_carriers_of_each_sign_per_cm3": {"300 K": 230000000000000.0, "600 K": 7.7e+16, "900 K": 1.1e+18}, "fermi_level_below_the_valence_band_top_eV": {"300 K": [0.0, 0.08, 0.24, null], "600 K": [-0.1, 0.04, 0.22, null], "900 K": [-0.18, -0.04, 0.18, 0.5]}, "conductivity_mass_in_electron_masses": {"300 K": [0.13, 0.19, 0.33, null], "600 K": [0.21, 0.24, 0.35, null], "900 K": [0.29, 0.31, 0.4, 0.71]}, "seebeck_mass_in_electron_masses": {"300 K": [0.14, 0.19, 0.45, null], "600 K": [0.23, 0.27, 0.46, null], "900 K": [0.35, 0.37, 0.52, 1.1]}, "highest_power_factor_over_relaxation_time_1e10_W_per_m_K2_s": {"300 K": 3.3, "600 K": 15, "900 K": 35}, "doping_at_that_power_factor_per_cm3": {"300 K": 1e+20, "600 K": 8e+20, "900 K": 1e+21}, "seebeck_coefficient_at_that_power_factor_microvolt_per_K": {"300 K": 61, "600 K": 63, "900 K": 94}, "with_a_coefficient_of_at_least_100_microvolt_per_K": {"highest_power_factor_over_relaxation_time_1e10_W_per_m_K2_s": {"300 K": 2.0, "600 K": 11, "900 K": 31}, "doping_at_that_power_factor_per_cm3": {"300 K": 1e+19, "600 K": 1e+20, "900 K": 7e+20}, "seebeck_coefficient_at_that_power_factor_microvolt_per_K": {"300 K": 100, "600 K": 100, "900 K": 100}}, "gap_of_these_bands_eV": 0.42}, "ground_state": {"method": "r²SCAN", "program": "dft", "energy_above_hull_meV_per_atom": 0, "magnetic_order": "none"}, "notes_on_the_results": {"notes": ["The undoped crystal's own electrons and holes change the coefficient by 10 μV/K or more up to 10¹⁸ per cm³ at 600 K and up to 10¹⁹ at 900 K, and the second set's often at heavier doping and lower temperature too. Those values hang on the gap, and on giving electrons and holes the same relaxation time. r²SCAN usually makes a gap too narrow. HSE06 gives these bands a gap of 0.69 eV.", "The bands have a gap of 0.42 eV, against a gap of 0.55 eV without spin–orbit coupling.", "Within 0.3 eV of their top, the valence bands have maxima at A (one valley) and at A (one valley, 0.18 eV lower). Valleys with a barrier of under 15 meV between them count as one.", "The undoped values hang on the gap, and the coefficient above all on the assumption that electrons and holes have the same relaxation time. At 300 and 600 K they hold only for a perfect crystal, since a real one's defects can outnumber so few carriers.", "A null Seebeck coefficient at one doping is where the Fermi level would lie over 0.5 eV beyond the gap, which wasn't calculated.", "The highest power factor is sought among the dopings of 10¹⁷ to 10²¹ per cm³ that give the coefficient the carriers' own sign, and leave the Fermi level within 0.5 eV of the gap. At 600 and 900 K it is still rising at one of those limits. At 300, 600 and 900 K its coefficient is under 100 μV/K in size, so the carriers' own conduction of heat would leave a poor thermoelectric.", "The remaining notes are on the crystal's structure and ground state.", "At its size, the gap in r²SCAN is typically 20 to 40% too narrow, by our tests, and can be under half the real one."]}, "run_times": {"this_property": ["r²SCAN+SOC single point with band energies, 2 runs (4 atoms, 243 k-points): 17 s (bands at 55 k-points) and 17 s (bands at 19 k-points) on 4 vCPUs (AMD EPYC).", "r²SCAN+SOC single point with band energies, 2 runs (4 atoms, 243 k-points): 10 s (bands at 85 k-points) and 12 s (bands at 105 k-points) on 16 vCPUs (AMD EPYC).", "BoltzTraP2, band interpolation and Boltzmann transport (4 atoms, 12 bands, 236 irreducible k-points): 37 s on 4 vCPUs (Intel Xeon).", "BoltzTraP2, band interpolation and search for valleys (4 atoms, 12 bands, 236 irreducible k-points): 29 s on 4 vCPUs (Intel Xeon).", "Together these used 13 vCPU-minutes."]}}